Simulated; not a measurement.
{"title": "F₂ breaking the Si–O back bond of (*O)₂SiF₂, on amorphous SiO₂ with 4.1 F per nm², at site 2", "sort": "cleavage of a back bond", "process": "chemical etching, by neutral molecules or atoms in a vacuum, with no ions, light or solvent", "equation": "(*O)₂SiF₂ + F₂(g) → (*O)SiF₃ + *OF", "notation": "A star marks an atom that is bound to the rest of the solid, a dot a dangling bond, and (g) one molecule or atom in the gas.", "surface": "amorphous SiO₂ with 4.1 F per nm². The values are those of this slab's site 2 alone, and a glass's other sites can differ widely, even with the same formula.", "molecules": ["F₂, fluorine"], "series": [{"series": "A molecule breaks one of a surface atom's bonds (the proton's relay: none; the surface: amorphous SiO₂ with 4.1 F per nm²; the site: 2; the bond: to *O (a back bond); the atom's end groups: F₂; the atom's bonds to the solid: 2)", "what_changes": "the etchant", "here": "F₂"}, {"series": "A molecule breaks one of a surface atom's bonds (the etchant: F₂; the proton's relay: none; the atom's end groups: F₂; the atom's bonds to the solid: 2; the kind of bond: one to the solid)", "what_changes": "the surface and its site", "here": "amorphous SiO₂ with 4.1 F per nm²; site 2; (*O)₂SiF₂; bond to *O (a back bond)"}, {"series": "A molecule breaks one of a surface atom's bonds (the etchant: F₂; the proton's relay: none; the surface: amorphous SiO₂ with 4.1 F per nm²; the site: 2; the atom's end groups at first: F₂; the kind of bond: one to the solid; the earlier steps' gas: HF)", "what_changes": "the number of earlier steps on that atom", "here": "0, (*O)₂SiF₂, bond to *O (a back bond)"}], "method": {"slab": "The slab was cut from a glass that the learned potential PET-MAD-S 1.6 quenched from the melt, and that r²SCAN+rVV10 relaxed to zero stress. Its lower part is held, and the cut bonds there are capped with H or OH. That potential chose which silanols to condense, and annealed the top, and r²SCAN+rVV10 then chose among several forms. F took the place of every silanol's OH, and one Si bears two. For this record DFT relaxed all but the 34 held atoms of the slab's 95 (Si₂₉H₆O₅₄F₆), in a periodic cell of 12.05 by 12.04 Å at 91° (1.45 nm²) that is 22.5 Å high. The cell's sides and the held atoms' places were set beforehand, with our DFT code, another plane-wave PAW code.", "dft": "Plane-wave PAW DFT in VASP 6.6.1, with a cutoff of 500 eV, the Γ point alone, Gaussian smearing of 0.01 eV and a dipole correction. Each gas is one molecule in a box, at the same cutoff. The PAW datasets are VASP's F_GW_new, H_GW, O_GW_new and Si, whose projectors are applied in real space on slabs. Structures were converged on r²SCAN+rVV10's own forces, to 0.03 eV/Å unless a doubt says otherwise, by our optimiser, in which a learned potential only chooses the next point. Each energy is then a single point from a fresh start, with its total moment held at a whole number. Where a closed shell on a slab had orbitals that polarise easily, or a narrow gap, a start with opposed moments was tried too, and a triplet if that won, if the gap was narrow or, in r²SCAN+rVV10, if one atom had filled and empty levels close together. A molecule with a small gap was tried at other total moments. Other methods began from r²SCAN+rVV10's moments, and on a slab kept an open shell's total. The lowest state is given, and that search can miss a lower one. The values in HSE06-D3(BJ), rev-vdW-DF2 and RPBE are such single points on r²SCAN+rVV10's structures, and not those methods' own minima or saddles. RPBE has no dispersion term, so can put a state that dispersion binds, as it does a large adsorbed molecule, far too high. Short launches in RPBE start each run, seed its spins, and print the charges of r²SCAN+rVV10's orbitals, which they then hold still. Their energies and forces, of which VASP can warn, aren't used. HSE06's exact exchange is on VASP's coarser grid (PRECFOCK = Fast), which by an estimate puts about 1% of such cases off by 0.02 to 0.05 eV, or over 10% of a small value.", "search": "Paths were searched with the potential PET-MAD (PET-MAD-S 1.6, learned from r²SCAN without spin), with D3(BJ) added. From 2 choices of reacting atoms it relaxed 106 poses with the bonds half made, tried to climb from 12 of them to saddles, and drove the bonds from 10 other starts, and found 4 paths, repeats included. 2 of the lowest paths were then tried in DFT. The record gives one that runs downhill from the gas if there is one, and otherwise the lowest, preferring those without side reactions. Each saddle has a negative curvature in DFT, and was followed down on both sides. A lower path, or another reaction altogether, may exist. Any barrier between the gas and the path's start wasn't searched for in DFT. Beside those counts, a second search from 29 new starts, with another learned potential, offered DFT no further path. Paths that begin after some other reaction were refused. The lowest product was also sought by a second search, from new starts. Products with no other broken bond were also sought from every side of the bond. A further try sought open lines along which to lead the etchant to the bond, but none looked promising in PET-MAD, so DFT followed none.", "clusters": "A value “on a cluster” is the slab's in HSE06-D3(BJ), plus the named method's less HSE06-D3(BJ)'s on H8F4O6Si3, which is cut from each structure around the reacting atoms, with H on its 8 cut bonds. A gas is its own cluster. Those runs are PySCF's, all-electron and scalar-relativistic (X2C), with density fitting and no counterpoise correction. The functionals are in x2c-TZVPPall with added diffuse functions, and the VV10 and rVV10 terms are evaluated on densities that were converged without them. Whatever the cluster leaves out, such as most of a molecule's binding by dispersion, stays the hybrid's. As a test of the cut, the change from r²SCAN+rVV10 to HSE06-D3(BJ) in the reaction energy differs by 0.02 eV between cluster and slab, or 2% of that value. In six steps of deposition, ωB97M-V's values on a cluster lay a mean 0.07 eV (6%) from its values on the whole slab in our DFT code, mostly binding more, and 0.19 eV (25%) for one adsorption.", "zero_point_terms": "They are harmonic, from the vibrations of 8 atoms at and around the reacting bonds, with all the others held. DFT's are from central differences of 0.03 Å, which soften the turning of an X–H, so that a free H₂'s or HF's reads up to about 200i cm⁻¹. "}, "known_errors": ["Where 17 saddles from the same search were set against experiments, mostly for small molecules on silicon and metals, r²SCAN+rVV10's energy from the gas was off by 0.38 eV on average (70% of their mean size), and too low in 16. Against seven measured activation energies of eliminations from silanes, halodisilanes and germanes in the gas, r²SCAN+rVV10 with zero-point terms was off by 0.18 eV on average (8%), and missed our mark on the changes between like reactions (0.28 eV off, or about 100% of their mean size). On those molecules ωB97M-V (7%) and CCSD(T) (5%) met our marks. The highest step of one atom's removal didn't predict the measured activation energies of eight whole etches of Si and SiO₂, and missed our mark. Three of those, all by halogens or their atoms, had a stage for which no path to a stable product was found, and the other five were off by 0.8 eV on average (about 80%). These checks, and any counts of repeated searches, are from calculations in our DFT code, another code. The quickest 26 of 28 steps that were searched afresh in both codes had the same sort of outcome, though in one a search found only a part of the path. Their r²SCAN+rVV10 barriers and other energies differed by a mean 0.018 eV (under 2%), and by at most 0.05 eV but for two reaction energies (0.13 and 0.28 eV), whose searches probably found different products. The other 2 weren't compared.", "In a random 44 steps with a whole barrier, a harder search from another seed moved that by a mean 0.04 eV (3%), and lowered no highest saddle by over 0.05 eV, but in two it found only a barrier 0.3 or 0.5 eV (5 or 48%) higher. Of eight with a partial or stray path, it lowered one by 1.05 eV (75% of those barriers' mean). Of 11 with no barrier, it gave a saddle in one. ", "Energies are electronic ones, extrapolated to no smearing, with no zero-point, thermal or entropy terms and no spin–orbit coupling. They hold for this slab and coverage, and the slab's size wasn't varied for this case."], "doubts": ["In this step both of the molecule's halves form new bonds. A step in which one atom is taken and the rest escapes as a radical wasn't searched, and may be easier.", "Some of these results are doubtful; see the notes after them."], "reacting_bonds": {"mechanism_searched": "The reacting Si atom gains F, and the O atom from which it parts gains F.", "site_and_mechanism": "directly", "bonds_to_form": ["Si72–F96", "O70–F97"], "bonds_to_break": ["F96–F97", "Si72–O70"]}, "outcome": "Two saddles were found on the path. The etchant first binds elsewhere (Si57–F97), so the path includes its moves there and back.", "values": [{"quantity": "barrier, on a path where the etchant first binds elsewhere", "definition": "The energy of saddle 1 less that of the adsorbed complex. It's the path's largest rise from a minimum to a later saddle. The path itself starts 0.22 eV above the latter, and no barrier between those two was calculated.", "eV": null, "withheld_because": ["The single point of saddle 1, whose energy is the one used, lies 0.36 eV below the run that made its structure, so the two are probably in different electronic states."]}, {"quantity": "saddle's energy from the gas, on a path where the etchant first binds elsewhere", "definition": "The energy of saddle 1 less that of the reactants apart. It's negative where the saddle lies below the gas's level.", "eV": null, "withheld_because": ["The single point of saddle 1, whose energy is the one used, lies 0.36 eV below the run that made its structure, so the two are probably in different electronic states."]}, {"quantity": "reverse barrier, on a path where the etchant first binds elsewhere", "definition": "The energy of saddle 1 less that of the path's end. It's the largest such rise on the way back from the path's end.", "eV": null, "withheld_because": ["The single point of saddle 1, whose energy is the one used, lies 0.36 eV below the run that made its structure, so the two are probably in different electronic states."]}, {"quantity": "largest rise, on a path where the etchant first binds elsewhere", "definition": "Each method's own largest rise from one state to a later one, between the reactants and the products, among the states that it calculated. In r²SCAN+rVV10 it's from the adsorbed complex to saddle 1.", "eV": null, "withheld_because": ["The single point of saddle 1, whose energy is the one used, lies 0.36 eV below the run that made its structure, so the two are probably in different electronic states."]}, {"quantity": "adsorption energy", "definition": "The energy of the adsorbed complex less that of the reactants apart. It's negative where the gas binds, before it reacts. Only places near the reacting sites were searched.", "eV": {"r²SCAN+rVV10": -0.26, "HSE06-D3(BJ)": -0.1, "rev-vdW-DF2": -0.2, "RPBE": 0.18, "ωB97M-V on a cluster": -0.11}, "agreement": "The slab's 3 methods with dispersion agree on the sign, and span 0.16 eV, or 62% of r²SCAN+rVV10's value. RPBE, without dispersion, has the opposite sign to r²SCAN+rVV10.", "zero_point_term_to_add_eV": {"r²SCAN+rVV10": 0.02}}, {"quantity": "reaction energy", "definition": "The energy of the path's end less that of the reactants apart. It's negative where the step releases energy. The product is the minimum in which this path ends, and may not be the lowest.", "eV": {"r²SCAN+rVV10": -1.25, "HSE06-D3(BJ)": -1.06, "rev-vdW-DF2": -1.15, "RPBE": -0.78, "ωB97M-V on a cluster": -1.14}, "agreement": "The slab's 3 methods with dispersion agree on the sign, and span 0.19 eV, or 15% of r²SCAN+rVV10's value. RPBE, without dispersion, has the same sign as r²SCAN+rVV10.", "zero_point_term_to_add_eV": {"r²SCAN+rVV10": 0.04}}], "notes": ["A separate search over sites and conformers found no product of this equation alone that lies more than 0.05 eV below this path's.", "No rate is given, since the barrier or the vibrations that were calculated don't support one.", "ωB97M-V on a cluster gave no energy for saddle 1 and saddle 2. A closed shell or a doublet on the cluster can't stand for the slab's spin.", "HSE06-D3(BJ)'s values, and any that build on them, are less sure for saddle 1, where r²SCAN+rVV10's gap is under 0.3 eV, since exact exchange on so few k-points can open a false gap."], "states": {"about": "All of these are r²SCAN+rVV10's, unless a key names another method. An atom's number is its place in the cell, and a bonded neighbour is any atom within about 1.3 times the sum of the covalent radii, which at a saddle can be a mere contact. Energies count from the surface before the step, with any arriving gas far away. An imaginary wavenumber is from DFT's curvature along a direction that the optimiser's model gave, so its size is roughly a lower limit. An atom's moment is that within its Voronoi cell. A slab's gap and edges are those of the whole thin slab at its k-points, surface states and underside included, so they aren't the material's own. Where a molecule has no bound empty level, its LUMO is a state of its box. The dipole is the whole cell's, and is positive where its positive end is on top. Bader's charges are from VASP's smooth valence density, in basins that critic2 found, and in tests lay up to 0.23 e from those of our DFT code (about 6% of Si's, and 10% of H's). ", "in_order": [{"state": "the surface before the step", "is": "a minimum", "lengths_Å": {"Si72–O70": 1.61}, "bonded_neighbours_Å": {"O70": "Si79 1.61, Si72 1.61", "Si72": "F92 1.56, F93 1.58, O60 1.60, O70 1.61"}, "bader_charges_e": {"O70": -1.61, "Si72": 3.28}, "gap_eV": {"r²SCAN+rVV10": 6.49, "HSE06-D3(BJ)": 7.63}, "band_edges_from_the_vacuum_eV": {"r²SCAN+rVV10": {"highest_filled": -8.85, "lowest_empty": -2.35}, "HSE06-D3(BJ)": {"highest_filled": -9.82, "lowest_empty": -2.19}}, "dipole_e_Å": -0.9, "angles_deg": {"Si72–O70–Si79": 128}}, {"state": "the arriving gas", "is": "a molecule of F₂", "lengths_Å": {"F96–F97": 1.4}, "bonded_neighbours_Å": {"F96": "F97 1.40", "F97": "F96 1.40"}, "bader_charges_e": {"F96": 0.0, "F97": 0.0}, "homo_lumo_gap_eV": {"r²SCAN+rVV10": 4.66, "HSE06-D3(BJ)": 7.13}}, {"state": "the adsorbed complex", "is": "a minimum off the path, the lowest that was found with the gas whole, which may lie at another site", "energy_eV": -0.26, "lengths_Å": {"F96–F97": 1.41, "F97–O28": 2.57, "F97–O38": 2.86}, "bonded_neighbours_Å": {"O28": "Si24 1.61, Si21 1.62", "O38": "Si34 1.63, Si45 1.63", "F96": "F97 1.41", "F97": "F96 1.41"}, "bader_charges_e": {"O28": -1.61, "O38": -1.62, "F96": -0.01, "F97": -0.02, "sum over the atoms from the gas": -0.03}, "gap_eV": {"r²SCAN+rVV10": 3.17, "HSE06-D3(BJ)": 5.16}, "dipole_e_Å": -0.91}, {"state": "the path's start", "is": "a minimum", "energy_eV": -0.04, "lengths_Å": {"Si72–F96": 2.88, "O70–F97": 2.77, "F96–F97": 1.41, "Si72–O70": 1.61}}, {"state": "saddle 1", "is": "a saddle", "lengths_Å": {"Si72–F96": 1.74, "O70–F97": 2.9, "F96–F97": 2.28, "Si72–O70": 1.68}, "angles_deg": {"F97–F96–Si72": 117, "O70–Si72–F96": 84, "F96–F97–O70": 51, "Si72–O70–F97": 93}, "bonded_neighbours_Å": {"O70": "Si79 1.58, Si72 1.68", "Si72": "F92 1.58, F93 1.66, F96 1.74, O60 1.67, O70 1.68", "F96": "Si72 1.74", "F97": "Si57 2.11"}, "bader_charges_e": {"O70": -1.41, "Si72": 3.3, "F96": -0.66, "F97": -0.4, "sum over the atoms from the gas": -1.05}, "moments_muB": {"cell": 0.0, "F97": 0.48, "O64": 0.37, "O70": -0.25, "F96": -0.2}, "gap_eV": {"r²SCAN+rVV10": 0.03, "HSE06-D3(BJ)": 0.47}, "dipole_e_Å": -0.97, "other_bonds_since_the_reactants": "Si57–F97 formed"}, {"state": "intermediate 1", "is": "a minimum", "energy_eV": 0.36, "lengths_Å": {"Si72–F96": 1.63, "O70–F97": 3.2, "F96–F97": 2.99, "Si72–O70": 1.75}, "other_bonds_since_the_reactants": "Si57–F97 formed"}, {"state": "saddle 2", "is": "a saddle", "lengths_Å": {"Si72–F96": 1.58, "O70–F97": 2.7, "F96–F97": 3.68, "Si72–O70": 2.06}, "angles_deg": {"F97–F96–Si72": 96, "O70–Si72–F96": 82, "F96–F97–O70": 41, "Si72–O70–F97": 121}, "bonded_neighbours_Å": {"O70": "Si79 1.60, Si72 2.06", "Si72": "F96 1.58, F92 1.60, F93 1.61, O60 1.63, O70 2.06", "F96": "Si72 1.58", "F97": "Si57 1.68"}, "bader_charges_e": {"O70": -0.96, "Si72": 3.29, "F96": -0.83, "F97": -0.77, "sum over the atoms from the gas": -1.6}, "moments_muB": {"cell": 0.0, "O70": 0.77, "O54": -0.3, "O66": -0.26, "O64": -0.22}, "gap_eV": {"r²SCAN+rVV10": 0.46, "HSE06-D3(BJ)": 1.18}, "dipole_e_Å": -0.87, "other_bonds_since_the_reactants": "Si57–F97 formed"}, {"state": "the path's end", "is": "a minimum", "energy_eV": -1.25, "lengths_Å": {"Si72–F96": 1.57, "O70–F97": 1.44, "F96–F97": 3.14, "Si72–O70": 2.79}, "bonded_neighbours_Å": {"O70": "F97 1.44, Si79 1.67", "Si72": "F93 1.57, F96 1.57, F92 1.57, O60 1.61", "F96": "Si72 1.57", "F97": "O70 1.44"}, "bader_charges_e": {"O70": -0.65, "Si72": 3.29, "F96": -0.83, "F97": -0.19, "sum over the atoms from the gas": -1.01}, "gap_eV": {"r²SCAN+rVV10": 4.52, "HSE06-D3(BJ)": 6.39}, "dipole_e_Å": -0.94}]}, "structures": {"about": "Positions in Å of the reacting groups and the atoms that hold them, with the vacuum along +z. The minima and saddles are r²SCAN+rVV10's. The slab is periodic in its plane, so two bonded atoms may be printed a cell apart.", "the path's start": "Si57 11.39 10.62 12.82; O60 8.07 5.93 13.05; O70 9.81 6.50 15.04; Si72 8.59 5.59 14.52; Si79 11.40 6.39 14.91; F92 7.40 5.69 15.53; F93 9.18 4.12 14.52; F96 7.97 8.35 15.04; F97 9.09 9.16 14.77", "saddle 1": "Si57 11.27 10.53 12.94; O60 8.05 5.90 13.02; O70 10.02 6.40 15.39; Si72 8.58 6.04 14.60; Si79 11.57 6.29 15.07; F92 7.37 5.99 15.62; F93 9.02 4.45 14.61; F96 8.48 7.76 14.35; F97 10.43 8.83 13.85", "saddle 2": "Si57 11.29 10.33 12.96; O60 8.02 6.01 13.10; O70 9.74 6.90 14.87; Si72 7.84 6.12 14.72; Si79 11.29 6.52 14.84; F92 6.43 5.38 14.92; F93 8.72 5.04 15.52; F96 7.44 7.52 15.32; F97 10.29 9.36 13.89", "the path's end": "Si57 11.43 10.56 12.80; O60 7.79 5.93 13.06; O70 9.65 7.17 14.93; Si72 7.26 5.79 14.58; Si79 11.23 6.63 14.86; F92 5.89 5.02 14.61; F93 8.33 4.99 15.39; F96 6.97 7.17 15.26; F97 9.69 8.53 14.45"}, "notes_on_the_results": {"doubts": ["This is one patch of 1.5 nm² of one glass, whose sites differ from each other and from other patches'. It has strained small rings, and hollows about 5 Å deep. Its highest filled level lies at its back.", "A lower electronic state turned up at intermediate 1, and was relaxed there. The path itself was followed in a higher one.", "In saddle 1 the slab has no gap over its k-points, as where a carrier spreads through it, so its total moment is only the one that was imposed. ", "The single point of saddle 2, whose energy is the one used, lies 0.66 eV below the run that made its structure, so the two are probably in different electronic states."]}, "run_times": ["search for the lowest product with the learned potential PET-MAD and D3(BJ), 2 runs (97 atoms): 226 to 352 s each on 16 vCPUs (AMD EPYC, Intel Xeon).", "search for the step's paths with the learned potential PET-MAD and D3(BJ) (97 atoms): 3,886 s on 16 vCPUs (AMD EPYC).", "starts for a second search with the learned potential PET-MAD and D3(BJ) (97 atoms): 274 s on 8 vCPUs (Intel Xeon).", "searches for saddles and their ends with a learned potential, and not DFT (97 atoms): 247 s on one shared H100.", "first guesses at the step's saddles with the learned potential PET-MAD and D3(BJ) (97 atoms): 460 s on 16 vCPUs (AMD EPYC).", "relaxations with a learned potential, and not DFT (97 atoms): 38 s on one shared H100.", "checks of the proposed structures with the learned potential PET-MAD and D3(BJ) (97 atoms): 22 s on 8 vCPUs (AMD EPYC).", "search for open lines to the bond with the learned potential PET-MAD and D3(BJ) (97 atoms): 666 s on 16 vCPUs (AMD EPYC).", "search for an intact product with the learned potential PET-MAD and D3(BJ) (97 atoms): 442 s on 16 vCPUs (Intel Xeon).", "single points of a molecule or a capped cluster in HSE06-D3(BJ), ωB97M-V, r²SCAN+rVV10, in a triple-zeta basis, in PySCF, 3 runs (19 to 21 atoms): 114 to 149 s each on 16 vCPUs (AMD EPYC, Intel Xeon).", "single points of a molecule or a capped cluster in HSE06-D3(BJ), ωB97M-V, r²SCAN+rVV10, in a triple-zeta basis, in PySCF (2 atoms): 13 s on 8 vCPUs (AMD EPYC)."]}